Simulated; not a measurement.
{"formula": "Cs6Ag2Br3Cl", "space_group": "C2/m", "property": "electric field gradients and quadrupole couplings", "method": {"name": "r²SCAN+rVV10", "program": "dft", "known_error": "In our tests on 74 crystals, 83 quadrupole couplings of various elements lay typically 10% from the measured ones, and within 25% four times in five, though small ones can be far off."}, "notes": ["The gradients are for atoms at rest. Vzz is the tensor's principal value of largest size. A coupling is the size of eQVzz/h, for the isotope's tabulated quadrupole moment Q (Stone, IAEA, INDC(NDS)-0833, 2021). A site's number counts its element's sites in the structure's order.", "The remaining notes are on the crystal's structure and ground state.", "r²SCAN+rVV10 puts Cu's and Ag's filled d levels too high, so such a compound's gap is typically 1 to 2 eV too narrow, and can close."], "caution": "Some of these results are doubtful; see the notes after them.", "structure": {"cell": {"a": 22.381, "b": 5.093, "c": 10.308, "beta": 103.99}, "sites": [["Cs", "4i", 0.1639, 0, 0.0957], ["Cs", "4i", 0.1627, 0, 0.5806], ["Cs", "4i", 0.4979, 0, 0.7392], ["Ag", "4i", 0.3325, 0, 0.1593], ["Br", "2a", 0, 0, 0], ["Br", "4i", 0.3313, 0, 0.6585], ["Cl", "2c", 0, 0, 0.5]], "relaxed_in": "r²SCAN+rVV10", "starting_structure": "a calculated one from the Alexandria database"}, "values": {"sites": {"Cs1": {"Vzz_1e21_V_per_m2": -0.31, "asymmetry": 0.97, "isotope": "133Cs", "quadrupole_coupling_size_MHz": 0.025, "highest_NQR_line_MHz": 0.005}, "Cs2": {"Vzz_1e21_V_per_m2": -1.12, "asymmetry": 0.25, "isotope": "133Cs", "quadrupole_coupling_size_MHz": 0.093, "highest_NQR_line_MHz": 0.02}, "Cs3": {"Vzz_1e21_V_per_m2": 0.54, "asymmetry": 0.63, "isotope": "133Cs", "quadrupole_coupling_size_MHz": 0.045, "highest_NQR_line_MHz": 0.009}, "Ag": {"Vzz_1e21_V_per_m2": 0.38, "asymmetry": 0.82}, "Br1": {"Vzz_1e21_V_per_m2": -1.22, "asymmetry": 0.74, "isotope": "79Br", "quadrupole_coupling_size_MHz": 9.11, "highest_NQR_line_MHz": 4.95}, "Br2": {"Vzz_1e21_V_per_m2": 0.62, "asymmetry": 0.4, "isotope": "79Br", "quadrupole_coupling_size_MHz": 4.64, "highest_NQR_line_MHz": 2.38}, "Cl": {"Vzz_1e21_V_per_m2": -0.32, "asymmetry": 0.01, "Vzz_axis": "at 36° to its shortest bond (to Cs)", "isotope": "35Cl", "quadrupole_coupling_size_MHz": 0.622, "highest_NQR_line_MHz": 0.311}}}, "ground_state": {"method": "r²SCAN+rVV10", "program": "dft", "energy_above_hull_meV_per_atom": 116, "magnetic_order": "none"}, "notes_on_the_results": {"notes": ["By Löwdin's projections, Cl's p orbital along the axis of Vzz holds 1.84 electrons, and the two across it 1.84 each on average. These counts move charge from anions to cations, so they compare only between sites with like neighbours, and to about 0.03 electron. In our tests an imbalance of under 0.2 electron followed the gradient poorly.", "Where the asymmetry is near 1, Vzz's sign and axis say little."]}, "run_times": {"this_property": ["r²SCAN+rVV10 single point with electric field gradients (12 atoms, 80 k-points): 12 s on 16 vCPUs (Intel Xeon).", "r²SCAN+rVV10 single point (12 atoms, 80 k-points): 16 s on 16 vCPUs (Intel Xeon).", "Together these used 7.5 vCPU-minutes."]}}